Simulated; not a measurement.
{"formula": "LaCoSi2", "space_group": "Cmcm", "property": "magnetic ordering temperature, exchange couplings and magnons", "method": {"name": "r²SCAN linear response, with a classical Monte Carlo", "program": "The DFT code and UppASD 6.0.2"}, "notes": ["The spins are turned slightly, with all the electrons free to relax, and the energy is mapped on E = −Σ J e·e over pairs of unit vectors, so a positive J favours parallel spins.", "The model leaves out anisotropy, which can hold a collinear order against a small gain.", "The Curie–Weiss temperature is much rougher than an ordering temperature, and can have the wrong sign where couplings compete.", "A coupling's neighbours are the number of such pairs that an atom of its first site has, on average.", "The remaining notes are on the crystal's structure and ground state.", "r²SCAN puts the magnetic metals Cr, Fe and Co too low in energy beside many of their compounds, so one that has been made can seem unstable, most of all where that element is among its competing phases."], "caution": "Some of these results are doubtful; see the notes after them.", "structure": {"cell": {"a": 4.238, "b": 16.627, "c": 4.08}, "sites": [["La", "4c", 0, 0.1089, 0.25], ["Co", "4c", 0, 0.3191, 0.25], ["Si", "4c", 0, 0.4568, 0.25], ["Si", "4c", 0, 0.7498, 0.25]], "relaxed_in": "r²SCAN", "starting_structure": "a calculated one from the Materials Project"}, "values": {"neel_temperature_K": null, "mean_field_temperature_K": null, "curie_weiss_temperature_K": -198, "model_keeps_the_order": false, "magnon_bandwidth_meV": null, "mean_spins_with_what_they_induce_μB": {"Co": 0.53}, "chief_couplings": [{"pair": "Co–Co", "distance_Å": 3.73, "neighbours": 4, "spins": "half opposed", "J_meV": -4.9}, {"pair": "Co–Co", "distance_Å": 4.08, "neighbours": 2, "spins": "opposed", "J_meV": -11.4}, {"pair": "Co–Co", "distance_Å": 4.24, "neighbours": 2, "spins": "opposed", "J_meV": -10.2}, {"pair": "Co–Co", "distance_Å": 6.87, "neighbours": 4, "spins": "half opposed", "J_meV": 0.6}, {"pair": "Co–Co", "distance_Å": 7.06, "neighbours": 4, "spins": "half opposed", "J_meV": 0.9}, {"pair": "Co–Co", "distance_Å": 8.16, "neighbours": 2, "spins": "parallel", "J_meV": 2.7}, {"pair": "Co–Co", "distance_Å": 8.48, "neighbours": 2, "spins": "parallel", "J_meV": 1.5}, {"pair": "Co–Co", "distance_Å": 8.58, "neighbours": 2, "spins": "half opposed", "J_meV": -0.5}, {"pair": "Co–Co", "distance_Å": 8.58, "neighbours": 4, "spins": "half opposed", "J_meV": 0.2}]}, "ground_state": {"method": "r²SCAN", "program": "dft", "energy_above_hull_meV_per_atom": 26, "magnetic_order": "antiferromagnetic", "kind_of_order_is_decided_in_this_method": false}, "notes_on_the_results": {"notes": ["The state that began with all its spins parallel has lost its moments, and lies 2.5 meV per spin above this order in r²SCAN, which is far less than parallel spins do in the model. So its spins don't follow the model, and none of these values can be relied on.", "In this calculation it is a metal.", "All of one atom's couplings add up to: Co +57.7 meV. In such a sum each counts as positive where it favours this order. The model fades them out between 12 and 24 Å, and each sum is of the faded ones, though the chief couplings are given whole. Pairs that the crystal's symmetry relates have different couplings in this order, which no Heisenberg model on a rigid lattice would give. The couplings are therefore averaged for all but the magnons, and then add up to: Co +55.9 meV. In the model, parallel spins lie 54 meV per spin above this order, with the structure held.", "Cooling periodic samples in UppASD finds nothing that counts as another order, but minimising the model's energy in our own scripts finds a coplanar state, such as a spiral, 0.17 meV per spin below this order. That gain is 0.6% of that state's energy. In that state the Co–Co pairs at 3.73 Å that are opposed in this order have a mean cosine of +1.00, and the Co–Co pairs at 3.73 Å that are parallel in this order have a mean cosine of −1.00.", "In a classical Monte Carlo (UppASD) a sample that wasn't shaped for the lower state orders at 112 K, against 216 K in mean field. Since that state isn't the collinear order that was calculated, neither of its temperatures is given as a value. Couplings from small turns may not hold so far from the calculated order, so they suggest only that turning some spins would lower it. In one direction the order has next to no stiffness, so the Monte Carlo's figure depends much on the shape of the sample that was simulated, and isn't given as a value.", "The response is on a k-mesh of 360 points, with a smearing of 0.1 eV.", "A metal's distant couplings converge slowly. In our test on 142 metals of up to 16 atoms, by the force theorem, a k-mesh 1.5 times as fine, with the couplings faded out by 36 Å, changed the mean-field temperature by a median 1%. It changed those stiffnesses and magnon speeds that we would give as values by a median 3%, and one in ten by over 14%, and it reversed the order's stability against small turns in 9 of the metals.", "The remaining notes are on the crystal's structure and ground state.", "The crystal lies 26 meV per atom above another structure of this formula, one from Alexandria in space group R-3m.", "The magnetic order is undecided, since the lowest states are too close to rank with confidence. Only some starts reach its moments, and DFT often gives such a metal moments that the real one lacks, so this one's may not be real."]}, "run_times": {"this_property": ["r²SCAN single point (16 atoms, 60 k-points, spin-polarised, light settings): 20 s on 16 vCPUs (Intel Xeon).", "r²SCAN single point with exchange couplings (16 atoms, 360 k-points, spin-polarised): 13 min on 16 vCPUs (Intel Xeon).", "UppASD, classical Heisenberg Monte Carlo temperature scan with the model's ground state and spin waves (4 spins and 1,592 couplings per cell, supercells of some thousands of spins): 16 min on 2 vCPUs (Intel Xeon).", "Together these used 4.1 vCPU-hours."]}}